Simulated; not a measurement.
{"material": "amorphous Ga₉Se₉₁", "nominal_atomic_percent": {"Ga": 9.0, "Se": 91.0}, "how_its_cells_were_made": "A learned potential (a NEP) cooled 6 melts of about 100 atoms (starting temperature 1200 K) at 0.7 K/ps, under 0.3 GPa, and another, PET-MAD, annealed them. VASP, in r²SCAN+rVV10 without spin, then relaxed each glass's atoms and volume at 0 K. The melts were cooled under a load, which was chosen to bring six trial glasses near their measured densities. So fast a quench leaves more disorder than a real glass has, and the composition may really crystallise or unmix.", "cell": "Number 5 of 5. One cell's values scatter about the glass's.", "atoms_in_the_cell": {"Ga": 8, "Se": 89}, "structure": {"method": "A learned potential's quench, last relaxed in r²SCAN+rVV10 by our DFT code.", "cubic_cell_side_angstrom": 14.226, "positions_angstrom": {"Ga": [[12.9, 3.72, 10.42], [10.13, 1.45, 9.9], [4.62, 5.23, 8.16], [7.01, 2.31, 8.15], [1.78, 2.85, 8.69], [3.12, 3.6, 5.17], [1.0, 5.9, 6.75], [6.69, 3.69, 5.03]], "Se": [[12.79, 12.63, 14.09], [9.61, 9.87, 7.15], [7.39, 2.05, 12.25], [3.05, 2.18, 10.71], [1.4, 0.9, 11.81], [13.11, 8.05, 8.89], [10.32, 6.84, 11.01], [5.67, 11.31, 5.36], [7.09, 10.78, 12.09], [3.42, 8.69, 5.69], [8.23, 14.16, 4.31], [10.25, 9.18, 10.7], [11.22, 0.74, 6.17], [6.61, 7.11, 11.93], [4.29, 2.44, 0.01], [2.14, 11.03, 0.0], [11.49, 1.78, 13.95], [13.66, 3.92, 1.87], [11.61, 13.95, 10.66], [4.26, 6.07, 0.79], [3.73, 12.45, 5.29], [6.61, 8.91, 13.41], [2.06, 10.53, 5.65], [9.93, 10.26, 0.44], [6.28, 1.58, 6.02], [8.32, 5.46, 2.52], [13.71, 12.64, 5.57], [6.36, 11.43, 7.71], [9.35, 7.72, 6.23], [10.71, 12.25, 9.36], [10.8, 11.8, 13.15], [0.56, 13.98, 3.97], [12.64, 11.21, 8.27], [9.52, 2.33, 1.1], [11.88, 11.63, 4.46], [8.94, 3.95, 7.68], [11.89, 6.77, 3.55], [0.31, 12.3, 9.05], [6.4, 4.01, 2.68], [3.71, 13.37, 9.2], [3.29, 7.78, 13.78], [5.64, 3.63, 9.6], [4.64, 9.72, 2.43], [8.0, 0.54, 9.42], [9.14, 12.54, 2.73], [0.1, 1.92, 4.77], [0.61, 11.42, 11.2], [13.01, 10.34, 2.83], [10.67, 3.39, 11.23], [0.23, 9.71, 0.17], [8.16, 3.56, 13.99], [12.44, 2.69, 3.46], [6.5, 14.12, 0.7], [3.86, 4.46, 13.23], [13.78, 2.04, 9.04], [4.3, 11.19, 8.76], [4.04, 2.02, 3.52], [9.78, 6.71, 13.32], [12.25, 0.22, 1.32], [3.03, 11.42, 2.14], [4.72, 11.4, 12.24], [2.53, 1.84, 6.7], [4.9, 5.18, 5.78], [0.16, 2.38, 13.22], [3.42, 7.97, 3.4], [0.61, 8.29, 7.37], [1.54, 5.29, 4.53], [7.09, 12.11, 1.69], [11.17, 8.28, 0.13], [13.65, 8.29, 3.78], [9.37, 13.54, 6.24], [1.66, 9.34, 10.85], [2.19, 5.24, 8.75], [7.95, 14.18, 13.0], [12.12, 5.65, 1.5], [12.2, 5.65, 8.75], [7.72, 7.73, 2.85], [4.41, 13.55, 11.59], [7.27, 7.92, 5.13], [0.96, 7.42, 14.01], [2.62, 2.09, 1.64], [4.57, 7.36, 10.78], [10.95, 2.49, 7.77], [8.47, 9.65, 9.22], [12.97, 5.11, 6.63], [14.22, 7.78, 11.19], [8.93, 4.56, 5.37], [5.28, 7.5, 8.55], [0.17, 4.46, 12.15]]}}, "density": {"method": "The volume that VASP's r²SCAN+rVV10 gave after the learned potential's quench.", "known_error": "It was about 4% under the measured density in 32 chalcogenide glasses and films.", "g_per_cm3": 4.38}, "thermal_conductivity": {"method": "Calculated by the harmonic theory of Allen and Feldman, in r²SCAN+rVV10 without spin, by our plane-wave PAW DFT code. That relaxed the cell's atoms again at its volume, to 0.003 eV/Å, and found its force constants by perturbation theory, at 420 eV and Γ. They were interpolated to 4×4×4 wavevectors. The long-ranged forces of the Born charges are left out in this cell, where the filled and empty levels at that k-point, which may be a defect's, lie within 0.5 eV, and the levels there are smeared by 0.05 eV. A mode's diffusivity sums its couplings to the others by the heat flux, and we gave that sum's delta function a Gaussian's standard deviation of 0.37 meV, which is four spacings of the lower half of the modes. The modes have Bose–Einstein statistics, and the structure is frozen at every temperature. Anharmonicity, the long free paths of sound waves, any electrons' heat and a film's interfaces are left out.", "known_error": "It usually reads low, and it failed its check on changes. For about 35 chalcogenide glasses and films at room temperature, it gave a median of about 0.75 of the measured value, and 0.6 to 1.15 for eight in ten. Most bulk selenides read about 0.7, as did Ge₂Sb₂Te₅, the best-measured film, while one laboratory's films and two Te-rich glasses mostly read high. It followed the changes among bulk Ge–Ga–Se glasses, but among like tellurides it did worse than assuming none. Other temperatures are unchecked, and many such glasses soften or crystallise below 600 K.", "at_300_k_w_per_m_k": 0.146, "along_x_y_and_z_at_300_k_w_per_m_k": [0.129, 0.143, 0.165], "by_temperature_w_per_m_k": {"100 K": 0.134, "150 K": 0.141, "200 K": 0.144, "250 K": 0.145, "300 K": 0.146, "400 K": 0.147, "500 K": 0.147, "600 K": 0.147}}, "notes_on_the_results": {"remarks": ["One melt gave no relaxation. The relaxation stalled."]}, "run_times": ["r²SCAN+rVV10 relaxation, perturbation theory and Allen–Feldman sums in our DFT code (97 atoms): 3,349 s on 16 vCPUs (AMD EPYC)."]}